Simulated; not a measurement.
{"step": "C2H4* → CH2CH* + H*", "face": "CoSi(100)", "about": "Part of a network of reactions for the thermal atomic layer deposition of CoSi on itself. The slab was cut from the crystal at rev-vdW-DF2's lattice (a = 4.419 Å), and is 7.5 Å thick, with its lowest 50% of atoms held and Co and Si outermost. In rev-vdW-DF2 it had the lowest surface energy, by only 1 to 3%, of 29 endings of 6 low-index faces that aren't polar, each in its smallest cell, at chemical potentials midway between those of the film's equilibria with its two neighbouring solids. In rev-vdW-DF2's tests of this slab with Cl, CO and an adatom, a finer k-mesh than the energies' moved an energy of adsorption by up to 0.008 eV (0.5%), a wider cell (where the site was the same) by 0.005 eV (0.3%), and more held layers by 0.01 eV (0.7%), where the percentages are of those energies' mean size. The clean slab has no moment in rev-vdW-DF2, but r²SCAN+rVV10 has a magnetic state that is 20 meV an atom lower, which isn't used.", "method": "Plane-wave PAW DFT in our DFT code. rev-vdW-DF2 made the structures and vibrations, from starts that learned potentials proposed, and r²SCAN+rVV10, optB88-vdW and RPBE are single points on those structures. optB88-vdW is close kin to rev-vdW-DF2, so their agreement shows little, and RPBE has no dispersion, so it binds large fragments too weakly. A star marks what is adsorbed. Each fragment is alone in its cell on a clean face, where a film that grows is crowded and rough. Energies are electronic, with no zero-point energy unless they say so. The slab is Co48Si48, with its lowest 48 atoms held, in a cell of 1.17 nm² by 25 Å, with a dipole correction. Its k-mesh is 2×2 shifted for structures and 3×3 for energies, which are extrapolated from a Gaussian smearing of 0.2 eV. Each energy had a search for lower electronic states. rev-vdW-DF2's also tested for a magnet, and the other methods have spin only where it found one. Wavenumbers are with the slab held still, so by the reduced mass the stretch of a bond to one of its atoms is too low, by up to about half where that atom is much the lighter. Reactants and products are each at their lowest found, and apart, from runs that aren't among those timed here. Free molecules and solids were relaxed in rev-vdW-DF2 too, in cells and meshes of their own, and each method has one cutoff for them and the slab. Atoms count as bonded within 1.22 times the sum of their covalent radii plus 0.1 Å, and hollows of different stacking aren't told apart.", "search": "The learned potential PET-MAD began 18 scans and 40 guesses with the bonds half made, and refined the lowest, which it also tried at 24 other places. Another learned potential climbed from 32 copies of the lowest tops. DFT tried 3 of the lowest paths, and a lower one may exist. Moves between sites and conformers are taken to be faster than the step. One calculator jumped between all these structures, which is the likely cause of any warning on its trajectory's energy.", "known_errors": ["Against 15 barriers of small molecules on Ru, Rh, Ir and NiAl, derived from measurements (three are those of functionals that match molecular beams, one of them RPBE), the mean absolute error was 0.41 eV (46% of the mean size) in rev-vdW-DF2, 0.50 (55%) in r²SCAN+rVV10, 0.35 (39%) in optB88-vdW and 0.16 (18%) in RPBE. On average rev-vdW-DF2 put the 7 from the gas 0.56 eV (77%) too low, the 5 splittings on the surface 0.29 eV (31%) too low and the 3 recombinations 0.28 eV (22%) too high. In rev-vdW-DF2, 29 differences between them of over 0.2 eV (0.87 on average) were 58% off, and 86% had the right sign. So rev-vdW-DF2 missed our pass mark (0.2 eV and 25%, with differences under 50% off and 85% right in sign). RPBE met it. Trends between faces are barely tested. No measured case had a halogen, a precursor or a large ligand, or was on Mo or a silicide.", "A random 162 steps were searched again on PET-MAD alone, about three times as hard and from another seed. In rev-vdW-DF2 its top was over 0.1 eV lower (about 14% of a typical barrier) in 24, and that much higher in 11. Only 10 of the lower ones were converged saddles that lead to the products, and those were at most 0.5 eV lower.", "As a test of the program alone, VASP made r²SCAN+rVV10 single points on the same structures for 1099 steps of smaller fragments without spin. Its barriers differed from our DFT code's by a mean 0.004 eV (0.6% of their mean size), and by at most 0.03."], "outcome": "The top is a saddle that was converged on DFT's forces, with a negative curvature along its mode. DFT relaxations from its two sides gave the structures before and after it. Those could stop at 0.05 eV/Å, so either may be a shelf and no true minimum.", "top_above_the_reactants_eV": {"rev-vdW-DF2": 1.07, "r²SCAN+rVV10": 1.05, "optB88-vdW": 1.11, "RPBE": 1.17, "range": "0.12 eV, 11% of their mean size (0.06 eV without RPBE)"}, "top_above_the_free_molecule_eV": {"rev-vdW-DF2": -0.26, "r²SCAN+rVV10": -0.42, "optB88-vdW": -0.16, "RPBE": 0.48, "range": "0.90 eV, 273% of their mean size (0.26 eV without RPBE)", "signs": "differ, but only by RPBE's"}, "reaction_energy_eV": {"rev-vdW-DF2": 0.14, "r²SCAN+rVV10": 0.09, "optB88-vdW": 0.16, "RPBE": 0.27, "range": "0.18 eV, 109% of their mean size (0.07 eV without RPBE)", "signs": "agree"}, "rates": {"about": "By transition-state theory, at kT/h over the highest in free energy of the top and the two sides, with no tunnelling, diffusion or count of equivalent paths. Where two fragments meet, a constant is per site, and is to be multiplied by both coverages. The adsorbate's atoms vibrate harmonically on a rigid slab, with imaginary modes and those under 50 cm⁻¹ raised to that, which understates the entropy of what is loosely bound.", "°C": [200, 300, 400], "forward": {"rev-vdW-DF2_zero_point_change_to_the_top_eV": -0.09, "rev-vdW-DF2_prefactor_over_the_top_at_300_°C_per_s": "9.3e+11", "log10_rate_constant_per_s": {"rev-vdW-DF2": [1.5, 3.4, 4.6], "r²SCAN+rVV10": [1.7, 3.5, 4.8], "optB88-vdW": [1.0, 2.9, 4.3], "RPBE": [0.4, 2.4, 3.8], "range": [1.3, 1.1, 1.0], "range_without_RPBE": [0.7, 0.6, 0.5]}}, "backward": {"rev-vdW-DF2_zero_point_change_to_the_top_eV": 0.03, "rev-vdW-DF2_prefactor_over_the_top_at_300_°C_per_s": "8.2e+12", "log10_rate_constant_per_s": {"rev-vdW-DF2": [2.7, 4.5, 5.8], "r²SCAN+rVV10": [2.4, 4.3, 5.6], "optB88-vdW": [2.4, 4.3, 5.6], "RPBE": [2.9, 4.7, 5.9], "range": [0.5, 0.4, 0.3], "range_without_RPBE": [0.3, 0.2, 0.2]}}, "from_the_gas": {"about": "Of an ideal gas that is trapped at every collision, and then either leaves or takes this step, on 15 sites a nm².", "collisions_per_site_and_s_at_10_Pa": [15000.0, 14000.0, 13000.0], "log10_chance_per_collision": {"rev-vdW-DF2": [-1.4, -1.9, -2.1], "r²SCAN+rVV10": [-0.2, -0.5, -0.9], "optB88-vdW": [-2.5, -2.7, -2.9], "RPBE": [-9.3, -8.4, -7.7], "range": [9.1, 7.9, 6.8], "range_without_RPBE": [2.3, 2.2, 2.0]}}}, "in_rev-vdW-DF2": {"apart": {"C2H4*": "C to 1 Co (×2)", "CH2CH*": "C to 1 Co and 1 Si; C to 1 Co", "H*": "H to 1 Co and 1 Si"}, "along_the_path": {"before": {"eV_against_the_top_on_the_structures_mesh": -1.02, "parting_C4–H5_Å": 1.09, "bonded": "C to 1 Co (×2)"}, "top": {"eV_against_the_top_on_the_structures_mesh": 0.0, "parting_C4–H5_Å": 1.16, "bonded": "C to 1 Co; C to 1 Co and 1 Si"}, "after": {"eV_against_the_top_on_the_structures_mesh": -0.7, "parting_C4–H5_Å": 2.48, "bonded": "C to 1 Co; C to 1 Co and 1 Si; H to 1 Co and 1 Si"}}, "at_the_top": {"bonds_to_the_slab_Å": {"C1–Co(s)": [2.02], "C4–Si(s)": [1.99], "C4–Co(s)": [2.05]}, "own_bonds_Å": {"C1–H2": 1.09, "C1–H3": 1.1, "C1–C4": 1.48, "C4–H5": 1.16, "C4–H6": 1.1}, "bader_charge_e": -0.67, "bader_charges_e": {"C1": -0.15, "H2": 0.03, "H3": 0.03, "C4": -0.69, "H5": 0.01, "H6": 0.1}, "work_function_eV": {"clean": 4.79, "with_it": 4.44}, "d_band_centre_of_the_bonded_atoms_when_clean_eV": -1.05, "largest_move_of_a_slab_atom_Å": 0.19, "wavenumbers_cm-1": "385i 167 221 335 391 525 702 812 918 971 1057 1124 1346 1409 2352 2932 2997 3080", "structure_Å": "C1 0.00 0.00 1.87; H2 0.07 1.09 1.87; H3 0.68 -0.49 2.58; C4 -1.34 -0.60 1.67; H5 -1.14 -1.72 1.44; H6 -2.02 -0.78 2.52; Co(s) -0.07 -0.96 0.10; Si(s) -2.33 0.16 0.13"}}, "notes": ["No barrier was sought between the gas and its adsorbed state."], "run_times": ["a search for a fragment's poses with the learned potential PET-MAD (102 atoms): 269 s on 16 vCPUs (AMD EPYC).", "a search for a step's saddles with the learned potential PET-MAD (102 atoms): 1,034 s on 16 vCPUs (AMD EPYC).", "rev-vdW-DF2 search for a saddle and its ends in our DFT code, with the learned potential PET-MAD choosing the steps (102 atoms): 1,212 s on 16 vCPUs (AMD EPYC).", "rev-vdW-DF2 relaxation of a slab in our DFT code (96 atoms): 26 s on 16 vCPUs (AMD EPYC).", "rev-vdW-DF2 single point on a slab in our DFT code, with a search for lower electronic states, 3 runs (96 to 102 atoms): 18 to 629 s each on 16 vCPUs (AMD EPYC).", "r²SCAN+rVV10 single point on a slab in our DFT code, with a search for lower electronic states, 2 runs (96 to 102 atoms): 173 to 218 s each on 16 vCPUs (AMD EPYC).", "optB88-vdW single point on a slab in our DFT code, with a search for lower electronic states, 2 runs (96 to 102 atoms): 42 to 93 s each on 16 vCPUs (AMD EPYC).", "RPBE single point on a slab in our DFT code, with a search for lower electronic states, 2 runs (96 to 102 atoms): 36 to 69 s each on 16 vCPUs (AMD EPYC).", "searches for saddles and their ends with a learned potential, and not DFT (102 atoms): 21 s on one shared H100.", "rev-vdW-DF2 force constants of an adsorbate by finite differences in our DFT code (102 atoms): 663 s on 16 vCPUs (AMD EPYC)."]}